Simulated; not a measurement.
{"material": "amorphous SiO₂/largely crystalline HfO₂ with an oxide layer of 75% La and 25% B", "family": "dipole layers between amorphous silica and largely crystalline hafnia", "design": {"dopant": "B", "codopant": "La", "share": 75}, "added_cations_1e14_per_cm2": {"B": 1.81, "La": 5.44}, "method": "Learned potentials made this structure. NEP89 quenched the two films, and PET-MAD relaxed them, and then, with every mass set to 25 u, melted the middle of the stack at 5000 K, held it at 3200 K for 4.5 ps, cooled it to 1400 K in 9 ps and then to 100 K, and relaxed it. r²SCAN at 500 eV (PAW, Γ point, dipole correction) then relaxed it for up to 12 steps, towards 0.12 eV/Å. Atoms tagged 0 stayed where the potentials put them, and those tagged 2 moved as one body. The undoped stacks' and crystalline oxides' values were calculated beforehand in the DFT code, with the same PAW files. A threshold shift is the vacuum step of a blank, which is the same stack with a layer of HfO₂, less this stack's.", "check_against_measurements": "This method missed its check: for six elements, differences between mean shifts were 0.32 V off, where 0.25 was allowed and predicting no change gives 0.44. That supports a large change's direction, and not its size. The other quantities are unchecked.", "limits": "There is no silicon channel, gate metal or fixed charge, and the layer was put at the interface by hand. The potentials have no explicit long-range electrostatics. PET-MAD's energies favour large dipoles more than r²SCAN's do, so it probably exaggerates differences between layers. The slab's free faces can set its gap. The melt's height is fixed by an assumed volume for each oxide, which the added thickness mostly repeats.", "note": "This is one small glass. Its step scatters from glass to glass by 0.6 to 1.2 V, depending on the layer, so only the mean of many is a prediction. A state's shares are as the DFT code divides it among the atoms, and another division would give other shares.", "zero_of_the_shifts": "The blank only adds HfO₂ to HfO₂, which should shift nothing, yet its vacuum step lies 0.26 ± 0.05 V from that of the stack with no layer, for an unknown cause. So the zero of these shifts is unsure by about that much, and those from the blank were mostly more negative than the measured ones.", "threshold_shift_of_all_cells_V": {"mean": -0.609, "standard_error": 0.068, "cells": 127, "mean_from_the_stack_with_no_layer": -0.345}, "r2SCAN": {"vacuum_step_hafnia_less_silica_eV": -0.439, "slab_gap_eV": 4.036, "highest_filled_state_shares": {"O": 0.95, "Si": 0.0, "Hf": 0.03, "La": 0.02, "B": 0.0}, "lowest_empty_state_shares": {"O": 0.05, "Si": 0.0, "Hf": 0.0, "La": 0.94, "B": 0.0}, "threshold_shift_V": -1.149, "largest_force_left_eV_per_angstrom": 0.173, "dopants": {"B": {"effective_coordination_number": 3.0, "oxygen_bond_angstrom": 1.37, "share_of_its_oxygens_on_Si": 0.67, "share_of_its_oxygens_on_Hf": 0.17}, "La": {"effective_coordination_number": 4.7, "oxygen_bond_angstrom": 2.406, "share_of_its_oxygens_on_Si": 0.5, "share_of_its_oxygens_on_Hf": 0.61}}, "Si_O_Si_bridges": 40, "oxygens_on_one_Si": 17, "O_O_bonds": 0}, "structure_from_the_learned_potentials": {"cell_angstrom": [10.5, 10.5, 29.0], "elements": "O Si O O Si O O O O O O O Si Si O O Si Si O O Si O O O O O O Si Si O Si Si O Si Si Si O Si O O O Si Si O O O O O Si Si O O Si Si O O O O O O Si O O O O Si O O O O Si O O O O Hf O O Hf O O O O O O O Hf O O O O O O Hf O O O O Hf O O O Hf Hf O O Hf Hf O O O O O O O O Hf O Hf O Hf Hf O Hf O Hf O Hf O Hf Hf O Hf O O Hf O Hf Hf O O Hf O Hf O La O O La B La O La O O O O O O La La B O O", "tags": "11101010001001110000010010011111101100010101111100010010000101001011001012222211221111222121212211221211112221111112122212222121211121212221121111111111111111111111", "positions_angstrom": [[3.198, 2.841, 9.907], [1.484, 7.586, 11.545], [7.415, 10.228, 14.049], [10.174, 3.996, 5.046], [7.199, 0.42, 12.579], [6.128, 1.006, 5.524], [8.044, 0.92, 9.324], [4.032, 7.667, 8.147], [0.287, 7.834, 7.362], [8.171, 8.088, 7.711], [6.924, 8.876, 16.107], [9.475, 1.37, 5.437], [5.433, 10.312, 6.418], [3.51, 4.302, 9.365], [9.505, 8.988, 9.702], [0.573, 8.642, 12.311], [9.619, 8.668, 8.112], [2.504, 10.096, 6.68], [2.319, 4.42, 5.424], [2.261, 8.677, 5.878], [0.765, 8.012, 5.817], [6.957, 6.805, 9.836], [1.303, 0.606, 6.307], [10.314, 9.224, 5.207], [0.386, 6.316, 11.205], [5.412, 8.695, 6.101], [7.575, 3.194, 5.348], [1.323, 2.708, 13.016], [7.042, 8.639, 14.521], [10.279, 2.409, 13.509], [5.488, 6.387, 10.53], [3.398, 4.013, 15.125], [10.302, 4.236, 9.652], [4.936, 7.294, 6.843], [8.673, 2.896, 13.698], [0.94, 4.867, 10.644], [6.409, 2.52, 7.65], [6.594, 1.3, 8.711], [6.242, 6.45, 7.29], [5.623, 1.412, 9.999], [8.523, 5.543, 8.27], [9.061, 0.016, 10.241], [10.264, 0.127, 6.091], [10.338, 0.868, 10.585], [1.205, 3.816, 11.835], [2.094, 8.302, 10.192], [5.911, 6.1, 12.057], [8.31, 7.717, 14.112], [9.132, 2.937, 5.754], [0.816, 5.0, 5.678], [6.099, 10.469, 7.901], [2.087, 3.31, 14.34], [6.217, 2.586, 6.025], [9.75, 4.507, 8.144], [1.877, 1.278, 12.567], [9.269, 3.171, 7.359], [0.504, 5.069, 7.276], [4.152, 6.164, 5.967], [0.719, 6.55, 5.114], [4.145, 10.06, 10.208], [3.755, 4.588, 6.197], [5.707, 0.151, 11.978], [2.544, 9.824, 8.272], [3.454, 4.271, 7.761], [2.286, 5.268, 9.871], [7.463, 6.754, 8.283], [8.517, 4.39, 13.153], [5.747, 8.168, 13.745], [3.888, 0.28, 6.277], [4.923, 3.544, 5.699], [3.553, 8.586, 9.464], [9.679, 10.195, 7.554], [3.519, 7.421, 15.147], [2.682, 2.444, 21.934], [10.457, 2.436, 22.129], [4.086, 7.686, 22.424], [2.715, 0.687, 23.885], [7.966, 0.688, 23.885], [1.264, 5.981, 19.892], [9.745, 9.325, 17.87], [10.45, 5.933, 22.133], [7.96, 4.187, 23.9], [8.136, 6.926, 17.702], [6.141, 2.085, 17.16], [5.044, 6.884, 17.754], [4.274, 4.078, 20.352], [9.333, 4.183, 22.424], [2.71, 4.185, 23.895], [0.276, 0.681, 23.944], [4.307, 2.82, 15.771], [2.674, 5.93, 21.937], [6.608, 4.731, 19.231], [7.924, 5.93, 21.939], [8.296, 5.945, 19.596], [7.933, 2.446, 21.939], [10.457, 9.431, 22.125], [4.542, 7.68, 10.504], [1.241, 7.402, 17.282], [1.424, 2.435, 23.516], [7.963, 7.684, 23.89], [8.549, 2.488, 15.247], [5.522, 7.69, 23.954], [4.304, 6.772, 13.484], [1.12, 9.582, 17.012], [9.008, 2.406, 18.119], [9.067, 4.136, 20.341], [4.086, 4.187, 22.424], [6.675, 2.439, 23.521], [5.203, 9.435, 22.132], [8.266, 10.112, 11.636], [1.316, 10.347, 18.998], [6.634, 7.202, 19.806], [4.116, 7.774, 20.325], [1.303, 3.982, 20.33], [3.12, 9.005, 17.711], [0.272, 7.684, 23.949], [10.208, 2.594, 19.671], [5.526, 0.687, 23.946], [9.338, 7.682, 22.421], [5.519, 4.187, 23.953], [6.612, 8.212, 18.043], [4.092, 0.689, 22.42], [2.711, 7.684, 23.891], [6.67, 5.936, 23.524], [5.208, 2.44, 22.131], [9.91, 6.935, 16.63], [5.2, 5.938, 22.138], [3.133, 6.842, 16.955], [2.681, 9.434, 21.936], [4.943, 5.992, 19.633], [10.207, 9.353, 19.796], [1.355, 8.056, 20.083], [1.423, 9.431, 23.516], [9.597, 0.741, 20.323], [7.933, 9.434, 21.937], [2.865, 2.686, 19.691], [0.269, 4.182, 23.95], [9.343, 0.683, 22.419], [6.673, 9.436, 23.518], [6.884, 10.084, 18.549], [9.292, 7.615, 20.338], [1.419, 5.931, 23.52], [4.188, 2.739, 18.175], [2.98, 9.37, 19.706], [3.73, 0.793, 20.207], [8.362, 6.393, 12.317], [10.229, 5.753, 18.604], [10.093, 5.29, 15.7], [7.936, 0.659, 16.789], [5.173, 0.334, 10.724], [6.435, 2.56, 19.576], [2.94, 5.844, 18.886], [10.495, 10.182, 13.783], [1.293, 2.472, 18.398], [2.718, 4.902, 16.287], [7.704, 1.935, 12.76], [4.887, 5.059, 9.818], [4.258, 4.879, 14.088], [0.03, 8.623, 15.477], [0.239, 3.21, 16.307], [2.033, 0.962, 10.182], [4.871, 2.539, 17.0], [0.785, 0.661, 15.853], [2.665, 6.95, 12.415]]}, "structure_after_r2SCAN": {"cell_angstrom": [10.5, 10.5, 29.0], "elements": "O Si O O Si O O O O O O O Si Si O O Si Si O O Si O O O O O O Si Si O Si Si O Si Si Si O Si O O O Si Si O O O O O Si Si O O Si Si O O O O O O Si O O O O Si O O O O Si O O O O Hf O O Hf O O O O O O O Hf O O O O O O Hf O O O O Hf O O O Hf Hf O O Hf Hf O O O O O O O O Hf O Hf O Hf Hf O Hf O Hf O Hf O Hf Hf O Hf O O Hf O Hf Hf O O Hf O Hf O La O O La B La O La O O O O O O La La B O O", "tags": "11101010001001110000010010011111101100010101111100010010000101001011001012222211221111222121212211221211112221111112122212222121211121212221121111111111111111111111", "positions_angstrom": [[3.129, 2.904, 9.931], [1.318, 7.697, 11.498], [7.345, 10.253, 13.991], [10.174, 3.996, 5.046], [7.098, 0.391, 12.509], [6.128, 1.006, 5.524], [8.048, 0.916, 9.309], [4.032, 7.667, 8.147], [0.287, 7.834, 7.362], [8.171, 8.088, 7.711], [6.256, 9.377, 16.101], [9.475, 1.37, 5.437], [5.433, 10.312, 6.418], [3.449, 4.362, 9.369], [9.512, 8.997, 9.693], [0.443, 8.732, 12.333], [9.619, 8.668, 8.112], [2.504, 10.096, 6.68], [2.319, 4.42, 5.424], [2.261, 8.677, 5.878], [0.765, 8.012, 5.817], [6.894, 6.841, 9.817], [1.303, 0.606, 6.307], [10.314, 9.224, 5.207], [0.25, 6.455, 11.06], [5.412, 8.695, 6.101], [7.575, 3.194, 5.348], [1.174, 2.927, 12.986], [6.694, 8.841, 14.659], [10.102, 2.61, 13.363], [5.428, 6.448, 10.53], [3.057, 4.312, 15.145], [10.297, 4.222, 9.637], [4.936, 7.294, 6.843], [8.481, 2.981, 13.494], [0.869, 5.01, 10.588], [6.409, 2.52, 7.65], [6.594, 1.3, 8.711], [6.242, 6.45, 7.29], [5.613, 1.434, 9.982], [8.523, 5.543, 8.27], [9.012, -0.016, 10.255], [10.264, 0.127, 6.091], [10.265, 0.826, 10.719], [1.16, 4.05, 11.836], [2.007, 8.42, 10.187], [5.806, 6.192, 12.078], [7.843, 7.685, 14.716], [9.132, 2.937, 5.754], [0.816, 5.0, 5.678], [6.099, 10.469, 7.901], [1.792, 3.58, 14.345], [6.217, 2.586, 6.025], [9.75, 4.507, 8.144], [1.79, 1.512, 12.572], [9.269, 3.171, 7.359], [0.504, 5.069, 7.276], [4.152, 6.164, 5.967], [0.719, 6.55, 5.114], [4.085, 10.117, 10.165], [3.755, 4.588, 6.197], [5.59, 0.175, 11.958], [2.544, 9.824, 8.272], [3.454, 4.271, 7.761], [2.219, 5.356, 9.794], [7.463, 6.754, 8.283], [8.275, 4.438, 12.881], [5.596, 8.301, 13.648], [3.888, 0.28, 6.277], [4.923, 3.544, 5.699], [3.478, 8.63, 9.434], [9.679, 10.195, 7.554], [3.207, 7.725, 15.032], [1.992, 2.886, 21.867], [9.766, 2.878, 22.061], [3.396, 8.127, 22.357], [2.024, 1.129, 23.818], [7.275, 1.13, 23.818], [0.669, 6.4, 19.83], [9.131, 9.709, 17.764], [9.76, 6.374, 22.066], [7.27, 4.629, 23.832], [7.518, 7.353, 17.64], [5.766, 2.541, 17.207], [4.45, 7.359, 17.715], [3.606, 4.56, 20.296], [8.642, 4.625, 22.357], [2.02, 4.626, 23.827], [-0.415, 1.123, 23.876], [3.886, 3.094, 15.828], [1.983, 6.372, 21.87], [5.98, 5.175, 19.173], [7.233, 6.372, 21.871], [7.681, 6.379, 19.504], [7.242, 2.888, 21.871], [9.766, 9.873, 22.058], [4.454, 7.729, 10.506], [0.673, 7.786, 16.991], [0.733, 2.877, 23.449], [7.272, 8.125, 23.822], [8.259, 2.678, 15.048], [4.831, 8.132, 23.887], [4.071, 6.955, 13.473], [0.548, 9.947, 16.964], [8.623, 2.846, 17.933], [8.406, 4.515, 20.236], [3.396, 4.629, 22.356], [5.984, 2.88, 23.454], [4.512, 9.877, 22.065], [8.121, 10.022, 11.571], [0.659, 10.763, 18.939], [6.006, 7.637, 19.774], [3.445, 8.197, 20.269], [0.681, 4.407, 20.246], [2.498, 9.384, 17.664], [-0.419, 8.126, 23.882], [9.658, 3.034, 19.584], [4.836, 1.129, 23.879], [8.648, 8.123, 22.354], [4.828, 4.629, 23.886], [6.033, 8.673, 18.049], [3.401, 1.13, 22.353], [2.02, 8.125, 23.824], [5.98, 6.378, 23.457], [4.517, 2.881, 22.064], [9.26, 7.324, 16.444], [4.509, 6.38, 22.07], [2.582, 7.24, 16.838], [1.99, 9.876, 21.868], [4.321, 6.437, 19.563], [9.52, 9.793, 19.712], [0.671, 8.483, 19.974], [0.732, 9.873, 23.449], [8.93, 1.21, 20.236], [7.242, 9.876, 21.87], [2.317, 3.093, 19.645], [-0.422, 4.624, 23.883], [8.652, 1.125, 22.352], [5.982, 9.877, 23.451], [6.428, 10.527, 18.556], [8.609, 8.072, 20.273], [0.728, 6.373, 23.453], [3.754, 3.047, 18.219], [2.31, 9.781, 19.657], [3.067, 1.191, 20.174], [8.068, 6.564, 12.655], [9.638, 6.212, 18.559], [9.578, 5.649, 15.588], [7.488, 1.042, 16.742], [5.11, 0.367, 10.688], [5.968, 2.991, 19.597], [2.311, 6.289, 18.767], [10.357, 10.487, 13.648], [0.803, 2.88, 18.34], [2.318, 5.255, 16.222], [7.645, 1.901, 12.577], [4.822, 5.107, 9.844], [4.026, 5.105, 14.14], [-0.553, 9.084, 15.35], [-0.16, 3.555, 16.222], [1.977, 1.028, 10.24], [4.46, 2.886, 17.056], [0.446, 1.018, 15.773], [2.483, 6.987, 12.34]]}, "run_times": ["melt and quench of 2 cells with the learned potential PET-MAD, 64 runs (164 atoms): 2,073 to 5,187 s each on 4 vCPUs (AMD EPYC, Intel Xeon).", "r²SCAN relaxation, 127 runs (164 atoms): 141 to 1,256 s each on 16 vCPUs (AMD EPYC, Intel Xeon).", "HSE06 single point, 4 runs (164 atoms): 614 to 1,033 s each on 16 vCPUs (Intel Xeon)."]}